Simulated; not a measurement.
{"title": "On SnF₄(001), one Sn atom takes 1 dmae in exchange for the surface's halide", "sort": "ligand exchange", "process": "A model of a step in thermal atomic layer etching. Materials and reagents are varied systematically, so this pair needn't be a known or workable etch.", "surface": "SnF₄(001). The reacting atom is one of the top Sn atoms, chosen for its low coordination. It starts with 6 F as neighbours, of which 2 F are terminal.", "notation": "Each energy is that of its equation's right side less the left, so it's negative where energy is released. What isn't in square brackets is a gas. dmae is 2-dimethylaminoethoxide.", "series": [{"series": "On fluorides and fluorinated surfaces, a metal atom takes 1 dmae in exchange for the surface's halide", "what_changes": "the surface", "here": "SnF₄(001)"}, {"series": "On SnF₄(001), one Sn atom takes 1 of an anionic ligand in exchange for the surface's halide", "what_changes": "the ligand", "here": "dmae"}, {"series": "On SnF₄(001), one Sn atom takes one dmae after another", "what_changes": "their number", "here": 1}], "method": {"slab": "The slab was cut from the crystal, at r²SCAN+rVV10's lattice, as a stoichiometric and nonpolar one whose ending the learned potential PET-MAD chose. Both its sides were relaxed in r²SCAN+rVV10 before its lowest atoms were held. For this record DFT relaxed all but the 40 held atoms of the slab's 150 (Sn₃₀F₁₂₀), in a periodic cell of 12.84 by 12.84 Å at 90° (1.65 nm²) that is 30 Å high.", "dft": "Plane-wave PAW DFT in our DFT code, with a cutoff of 570 eV (around which the plane waves fade out), the Γ point alone, Gaussian smearing of 0.02 eV and a dipole correction. Each gas is one molecule in a box, at the same cutoff. Structures were converged on r²SCAN+rVV10's own forces, to 0.03 eV/Å unless a doubt says otherwise, by our optimiser, in which a learned potential only chooses the next point. Each energy is then a single point with a search for lower electronic states, magnetic ones included. The values in HSE06-D3(BJ), rev-vdW-DF2, RPBE and ωB97M-V are such single points on r²SCAN+rVV10's structures, and not those methods' own minima or saddles. RPBE has no dispersion term, so can put a state that dispersion binds, as it does a large adsorbed molecule, far too high.", "search": "Each changed surface was searched with the potential PET-MAD-S 1.6, learned from r²SCAN without spin, with D3(BJ) added, in 144 to 480 relaxations from random starts, short hot dynamics, ligands placed anew and hops of anions. Only forms in which every ligand is whole and bonded to the reacting atom, and no other metal atom has moved by over 1.6 Å, were counted. Those counts include a deeper search, from new starts and with more moves of anions, for the surface without its Sn atom and 4 F. The vacancy was also searched without the limit on moves, which gained 0.1 eV at most. Molecules' shapes and spins were searched with the learned potential OrbMol-v2. DFT relaxed the lowest one or few of each, and its own lowest is given. A lower form may exist.", "crystal": "The bulk crystal is SnF₄ in the space group I4/mmm, relaxed in r²SCAN+rVV10, with a 6×6×7 mesh of k-points."}, "known_errors": ["This sort missed our check against the temperatures at which chlorosilanes and TiCl₄ begin to etch fluoride powders, which tests only an order. Over 17 cases, the energy of an atom's whole removal from one flat face in r²SCAN+rVV10 put 28 of 38 like pairs (74%) in the measured order, where the mark was 75% and chance gives 50%. Those cases rest on seven slabs, and no other ligand or sort of surface was tested.", "A search with twice the effort and another seed led DFT to a form of one of the changed surfaces over 0.1 eV lower in 11 of 46 repeated cases (by up to 1.33 eV). Those repeats were made without any deeper search. On halides, slabs with 1.5 to 2.1 times the atoms changed 12 cases' energies by 0.076 eV on average (2.1% of their mean size), and by at most 0.22. VASP, on the same structures and where it found the same total moments, changed 26 cases' energies by 0.035 eV on average (1.3% of their mean size), and by at most 0.18. A finer k-mesh changed 24 cases' energies by 0.007 eV on average (0.2% of their mean size), and by at most 0.08.", "With two or more ligands on the atom, one search alone can miss a far lower form. ", "Molecules and crystals passed our check of the changes between like cases, against measured or tabulated enthalpies, which include the vibrations that these energies lack. r²SCAN+rVV10's mean errors, with their shares of the enthalpies' mean size, were 0.17 eV (5%) for 19 sublimations of halides, 0.10 eV (9%) for 13 gaseous dimers and adducts, 0.31 eV (33%) for 9 gas reactions that each exchange two to four F for Cl (half of it from InF₃ alone) and 0.33 eV (35%) for 4 reactions that form gaseous acetylacetonates. In the first two groups its values mostly lie above the enthalpies. On r²SCAN+rVV10's structures the four shares were 4, 8, 50 and 52% in HSE06-D3(BJ); 11, 10, 39 and 46% in rev-vdW-DF2; 43, 42, 41 and 53% in RPBE; 4, 5, 35 and 24% in ωB97M-V.", "Energies are electronic ones, extrapolated to no smearing, with no zero-point, thermal or entropy terms and no spin–orbit coupling. They hold for this slab and coverage, and the slab's size wasn't varied for this case.", "These are differences between minima. No barrier was calculated, nor any decomposition of the ligands, and each gas is the one written molecule, though some would condense or form larger ones."], "values": [{"quantity": "energy to take up the last ligand from its acid", "definition": "[the starting surface] + Hdmae → [the surface with 1 dmae on its Sn atom and 1 F fewer] + HF", "eV": {"r²SCAN+rVV10": -1.44, "HSE06-D3(BJ)": -1.17, "rev-vdW-DF2": -1.56, "RPBE": -0.41, "ωB97M-V": -1.48}, "agreement": "The 4 methods with dispersion agree on the sign, and span 0.39 eV, or 27% of r²SCAN+rVV10's value. RPBE, without dispersion, has the same sign as r²SCAN+rVV10."}, {"quantity": "energy for the atom to leave with its ligands", "definition": "[the surface with 1 dmae on its Sn atom and 1 F fewer] → [the surface without its Sn atom and 4 F] + SnF₃(dmae)", "eV": {"r²SCAN+rVV10": 5.11, "HSE06-D3(BJ)": 4.42, "rev-vdW-DF2": 4.07, "RPBE": 1.51, "ωB97M-V": 4.93}, "agreement": "The 4 methods with dispersion agree on the sign, and span 1.04 eV, or 20% of r²SCAN+rVV10's value. RPBE, without dispersion, has the same sign as r²SCAN+rVV10."}, {"quantity": "energy for the atom to leave as its plain halide", "definition": "[the starting surface] → [the surface without its Sn atom and 4 F] + SnF₄", "eV": {"r²SCAN+rVV10": 4.56, "HSE06-D3(BJ)": 4.04, "rev-vdW-DF2": 3.28, "RPBE": 1.47, "ωB97M-V": 4.3}, "agreement": "The 4 methods with dispersion agree on the sign, and span 1.28 eV, or 28% of r²SCAN+rVV10's value. RPBE, without dispersion, has the same sign as r²SCAN+rVV10."}, {"quantity": "energy of the whole removal from this site", "definition": "[the starting surface] + Hdmae → [the surface without its Sn atom and 4 F] + SnF₃(dmae) + HF", "eV": {"r²SCAN+rVV10": 3.67, "HSE06-D3(BJ)": 3.25, "rev-vdW-DF2": 2.5, "RPBE": 1.1, "ωB97M-V": 3.45}, "agreement": "The 4 methods with dispersion agree on the sign, and span 1.17 eV, or 32% of r²SCAN+rVV10's value. RPBE, without dispersion, has the same sign as r²SCAN+rVV10."}, {"quantity": "energy of the whole removal from the bulk crystal", "definition": "[one Sn atom's share of the bulk crystal] + Hdmae → SnF₃(dmae) + HF", "eV": {"r²SCAN+rVV10": 1.24, "HSE06-D3(BJ)": 0.95, "rev-vdW-DF2": 0.69, "RPBE": -0.07, "ωB97M-V": 1.12}, "agreement": "The 4 methods with dispersion agree on the sign, and span 0.55 eV, or 44% of r²SCAN+rVV10's value. RPBE, without dispersion, has the opposite sign to r²SCAN+rVV10."}], "states": {"about": "All of these are r²SCAN+rVV10's, unless a key names another method. An atom's number is its place in the cell, and a bonded neighbour is any atom within about 1.3 times the sum of the covalent radii. A slab's gap and edges are those of the whole thin slab at its k-points, surface states and underside included, so they aren't the material's own. Where a molecule has no bound empty level, its LUMO is a state of its box. The dipole is the whole cell's, and is positive where its positive end is on top. Numbers differ from state to state. Positions are those of the reacting atom, its ligands and their bonded neighbours, or of the atoms around a vacancy, with the vacuum along +z.", "each": [{"state": "the starting surface", "formula": "Sn₃₀F₁₂₀", "bonded_neighbours_Å": {"Sn13": "F79 1.87, F80 1.89, F78 2.03, F83 2.03, F117 2.03, F92 2.03"}, "bonds_that_tie_it_to_the_surface_Å": {"Sn13": [2.03, 2.03, 2.03, 2.03]}, "bader_charges_e": {"Sn13": 2.87}, "gap_eV": {"r²SCAN+rVV10": 4.47, "HSE06-D3(BJ)": 5.94}, "band_edges_from_the_vacuum_eV": {"r²SCAN+rVV10": {"highest_filled": -11.32, "lowest_empty": -6.85}, "HSE06-D3(BJ)": {"highest_filled": -12.55, "lowest_empty": -6.61}}, "dipole_e_Å": 0.0, "positions_Å": "Sn13 6.42 0.00 15.54; F78 7.06 1.93 15.56; F79 6.42 0.00 17.41; F80 6.42 0.00 13.65; F83 8.35 -0.64 15.56; F92 5.78 -1.93 15.56; F117 4.49 0.64 15.56"}, {"state": "the surface with 1 dmae on its Sn atom and 1 F fewer", "formula": "Sn₃₀C₄H₁₀NOF₁₁₉", "other_starts_relaxed_by_dft_lie_higher_by_eV": [0.03, 0.16, 0.16], "bonded_neighbours_Å": {"Sn13": "F79 1.89, F91 2.11, F82 2.13, F116 2.15, F78 2.19, O150 2.14, N153 2.21"}, "bonds_that_tie_it_to_the_surface_Å": {"Sn13": [2.11, 2.13, 2.15, 2.19]}, "ligands'_bonds_to_metal_atoms_Å": ["dmae: O150–Sn13 2.14, O150–Sn16 2.16, N153–Sn13 2.21"], "rise_from_its_starting_place_Å": 0.25, "bader_charges_e": {"Sn13": 2.68, "O150": -1.17, "N153": -1.11, "sum over the ligands": -0.25}, "gap_eV": {"r²SCAN+rVV10": 3.15, "HSE06-D3(BJ)": 4.33}, "band_edges_from_the_vacuum_eV": {"r²SCAN+rVV10": {"highest_filled": -8.45, "lowest_empty": -5.3}, "HSE06-D3(BJ)": {"highest_filled": -9.37, "lowest_empty": -5.04}}, "dipole_e_Å": 1.43, "positions_Å": "Sn13 6.32 -0.29 15.79; Sn16 5.22 -3.60 15.79; F78 7.02 1.78 15.69; F79 6.34 -0.26 13.90; F82 8.45 -0.37 15.72; F91 6.93 -2.30 15.97; F116 4.57 0.95 15.65; O150 4.68 -1.56 16.29; C151 4.31 -1.35 17.67; C152 5.56 -1.12 18.50; N153 6.35 0.04 17.97; C154 5.71 1.32 18.38; C155 7.74 0.00 18.50; H156 3.64 -0.49 17.71; H157 3.79 -2.22 18.05; H158 5.30 -0.90 19.54; H159 6.20 -2.00 18.48; H160 4.68 1.37 18.05; H161 6.28 2.16 17.98; H162 5.74 1.36 19.47; H163 8.30 0.85 18.11; H164 8.22 -0.93 18.23; H165 7.68 0.07 19.59"}, {"state": "Hdmae", "formula": "C₄H₁₁NO", "bonded_neighbours_Å": {"H1": "O2 0.97"}, "bader_charges_e": {"H1": 0.57, "O2": -1.14, "N5": -1.05}}, {"state": "HF", "formula": "HF", "bonded_neighbours_Å": {"H1": "F2 0.92"}, "bader_charges_e": {"H1": 0.72, "F2": -0.72}}, {"state": "the surface without its Sn atom and 4 F", "formula": "Sn₂₉F₁₁₆", "other_starts_relaxed_by_dft_lie_higher_by_eV": [0.0, 0.07, 0.16], "bonded_neighbours_Å": {"F82": "Sn4 1.90", "F78": "Sn21 1.90", "F77": "Sn10 1.86", "F79": "Sn20 1.90", "Sn21": "F113 1.88, F78 1.90, F114 1.92, F123 2.08, F112 2.10, F143 2.13", "Sn15": "F92 1.86, F93 1.88, F102 2.00, F124 2.01, F91 2.04", "Sn10": "F77 1.86, F70 1.88, F67 2.00, F68 2.01, F69 2.04", "Sn20": "F105 1.89, F79 1.90, F111 2.02, F75 2.03, F99 2.04, F110 2.04"}, "gap_eV": {"r²SCAN+rVV10": 3.42, "HSE06-D3(BJ)": 4.88}, "dipole_e_Å": 0.05, "positions_Å": "Sn10 7.72 16.62 15.20; Sn15 5.11 9.08 15.18; Sn20 5.14 15.41 11.73; Sn21 2.71 14.12 15.61; F77 7.22 15.30 16.40; F78 4.50 13.52 15.63; F79 5.30 15.49 13.62; F82 8.34 12.18 15.63"}, {"state": "SnF₃(dmae)", "formula": "SnC₄H₁₀NOF₃", "bonded_neighbours_Å": {"Sn1": "F4 1.91, F3 1.92, F2 1.92, O5 1.97, N8 2.30"}, "bader_charges_e": {"Sn1": 2.61, "F2": -0.73, "F3": -0.73, "F4": -0.72, "O5": -1.16, "N8": -1.1}, "homo_lumo_gap_eV": {"r²SCAN+rVV10": 4.85, "HSE06-D3(BJ)": 6.02}, "positions_Å": "Sn1 7.94 8.92 8.85; F2 7.70 8.45 10.70; F3 8.57 10.73 8.65; F4 6.09 9.18 8.48; O5 8.28 7.75 7.30; C6 9.61 7.35 7.07; C7 10.61 8.20 7.86; N8 10.13 8.35 9.25; C9 10.21 7.08 9.99; C10 10.87 9.40 9.97; H11 9.84 7.46 6.00; H12 9.73 6.29 7.32; H13 10.66 9.20 7.43; H14 11.61 7.75 7.84; H15 9.59 6.32 9.51; H16 9.83 7.24 11.00; H17 11.25 6.73 10.02; H18 11.92 9.10 10.09; H19 10.81 10.33 9.41; H20 10.42 9.53 10.95"}, {"state": "SnF₄", "formula": "SnF₄", "bonded_neighbours_Å": {"Sn1": "F5 1.88, F4 1.88, F2 1.88, F3 1.88"}, "bader_charges_e": {"Sn1": 2.72, "F5": -0.68}}]}, "run_times": ["r²SCAN+rVV10 relaxation in our DFT code, with the learned potential PET-MAD choosing the steps, 14 runs (145 to 165 atoms): 55 to 133 s each on 16 vCPUs (AMD EPYC, Intel Xeon).", "r²SCAN+rVV10 single point in our DFT code, with a search for lower electronic states, 14 runs (145 to 165 atoms): 74 to 371 s each on 16 vCPUs (AMD EPYC, AMD EPYC 9755, Intel Xeon, Intel Xeon 6975P-C).", "search for low forms with the learned potential PET-MAD and D3(BJ), 5 runs (145 to 165 atoms): 1,946 to 8,498 s each on 16 vCPUs (AMD EPYC, Intel Xeon).", "search for low forms with the learned potential PET-MAD and D3(BJ) (150 atoms): 3,029 s on 32 vCPUs (AMD EPYC).", "rev-vdW-DF2 single point in our DFT code, with a search for lower electronic states, 4 runs (145 to 165 atoms): 54 to 95 s each on 16 vCPUs (AMD EPYC).", "RPBE single point in our DFT code, with a search for lower electronic states, 4 runs (145 to 165 atoms): 41 to 113 s each on 16 vCPUs (AMD EPYC, AMD EPYC 9755).", "HSE06-D3(BJ) single point in our DFT code, with a search for lower electronic states, 2 runs (145 to 150 atoms): 19 to 20 s each on one H200.", "ωB97M-V single point in our DFT code, with a search for lower electronic states, 2 runs (145 to 150 atoms): 34 to 40 s each on one H200.", "HSE06-D3(BJ) single point in our DFT code, with a search for lower electronic states (165 atoms): 23 s on one H100.", "ωB97M-V single point in our DFT code, with a search for lower electronic states (165 atoms): 69 s on one H100.", "search for a molecule's low forms with the learned potential OrbMol-v2, 4 runs (2 to 20 atoms): 13 to 55 s each on 8 vCPUs (AMD EPYC, Intel Xeon).", "r²SCAN+rVV10 relaxation of a molecule in our DFT code, with the learned potential OrbMol-v2 choosing the steps, 4 runs (2 to 20 atoms): 12 to 46 s each on 16 vCPUs (AMD EPYC, Intel Xeon).", "r²SCAN+rVV10 single point of a molecule in our DFT code, with a search for lower electronic states, 3 runs (2 to 17 atoms): 32 to 51 s each on 8 vCPUs (AMD EPYC).", "rev-vdW-DF2 single point of a molecule in our DFT code, with a search for lower electronic states, 3 runs (2 to 17 atoms): 18 to 31 s each on 8 vCPUs (AMD EPYC).", "RPBE single point of a molecule in our DFT code, with a search for lower electronic states, 3 runs (2 to 17 atoms): 9 to 18 s each on 8 vCPUs (AMD EPYC).", "HSE06-D3(BJ) single point of a molecule in our DFT code, with a search for lower electronic states, 2 runs (5 to 17 atoms): 10 to 17 s each on one H200.", "ωB97M-V single point of a molecule in our DFT code, with a search for lower electronic states, 2 runs (5 to 17 atoms): 13 to 19 s each on one H200.", "HSE06-D3(BJ) single point of a molecule in our DFT code, with a search for lower electronic states (2 atoms): 19 s on 8 vCPUs (AMD EPYC).", "ωB97M-V single point of a molecule in our DFT code, with a search for lower electronic states (2 atoms): 66 s on 8 vCPUs (AMD EPYC).", "r²SCAN+rVV10 single point of a molecule in our DFT code, with a search for lower electronic states (20 atoms): 35 s on 16 vCPUs (AMD EPYC).", "rev-vdW-DF2 single point of a molecule in our DFT code, with a search for lower electronic states (20 atoms): 45 s on 16 vCPUs (Intel Xeon).", "RPBE single point of a molecule in our DFT code, with a search for lower electronic states (20 atoms): 27 s on 16 vCPUs (Intel Xeon).", "HSE06-D3(BJ) single point of a molecule in our DFT code, with a search for lower electronic states (20 atoms): 14 s on one H100.", "ωB97M-V single point of a molecule in our DFT code, with a search for lower electronic states (20 atoms): 28 s on one H100.", "HSE06-D3(BJ) single point in our DFT code, with a search for lower electronic states (145 atoms): 587 s on 16 vCPUs (Intel Xeon 6975P-C).", "ωB97M-V single point in our DFT code, with a search for lower electronic states (145 atoms): 1,337 s on 16 vCPUs (AMD EPYC).", "r²SCAN+rVV10 single point of the bulk crystal in our DFT code, with a search for lower electronic states (5 atoms): 7 s on 16 vCPUs (AMD EPYC).", "rev-vdW-DF2 single point of the bulk crystal in our DFT code, with a search for lower electronic states (5 atoms): 5 s on 16 vCPUs (AMD EPYC).", "RPBE single point of the bulk crystal in our DFT code, with a search for lower electronic states (5 atoms): 6 s on 16 vCPUs (AMD EPYC).", "HSE06-D3(BJ) single point of the bulk crystal in our DFT code, with a search for lower electronic states (5 atoms): 16 s on one H200.", "ωB97M-V single point of the bulk crystal in our DFT code, with a search for lower electronic states (5 atoms): 18 s on one H100."]}